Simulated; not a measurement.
{"formula": "C5H4AgN2O6Re", "space_group": "P2_1/c", "property": "effective masses", "method": {"name": "r²SCAN+rVV10 without spin–orbit coupling or phonons, as the bare bands' conductivity masses, averaged over each edge's carriers at 300 K", "program": "The DFT code and BoltzTraP2 26.3.1"}, "notes": ["A carrier's mass is the harmonic mean over directions.", "The distance to the next band is the least at one k-point, among the states within 0.1 eV of the edge.", "A density-of-states mass gives the effective density of states at 300 K, and can lie under the conductivity mass where a band isn't parabolic.", "Spin–orbit coupling on its heavy atoms can change the masses markedly.", "Values are capped at 50 mₑ. A heavier mass is only rough, and the interpolation's noise can make it far too light.", "Coordinates of k are in the reciprocal axes of the conventional cell.", "The remaining notes are on the crystal's structure and ground state.", "r²SCAN+rVV10 puts Cu's and Ag's filled d levels too high, so such a compound's gap is typically 0.6 to 1.1 eV too narrow, and can close."], "caution": "Some of these results are doubtful; see the notes after them.", "values": {"electron_mass_mₑ": 6.7, "electron_masses_by_direction_mₑ": {"at 2° from the normal to the ab plane": 5.2, "at 2° from a": 5.8, "along b": 12}, "electron_mass_within_layers_mₑ": 5.5, "electron_density_of_states_mass_mₑ": 4.7, "effective_density_of_conduction_states_at_300_K_per_cm3": 2.5e+20, "conduction_bottom_at": "zone-boundary point k = (0.5, 0, 0)", "distance_to_the_next_conduction_band_eV": 0.0, "hole_mass_mₑ": 3.2, "hole_masses_by_direction_mₑ": {"at 7° from c": 1.3, "at 7° from the normal to the bc plane": 6.4, "along b": "over 50"}, "hole_mass_within_layers_mₑ": 2.1, "hole_density_of_states_mass_mₑ": 6.3, "effective_density_of_valence_states_at_300_K_per_cm3": 4e+20, "valence_top_at": "zone-boundary point k = (0.5, 0, 0)", "distance_to_the_next_valence_band_eV": 0.0}, "structure": {"cell": {"a": 5.795, "b": 11.776, "c": 14.517, "beta": 110.69}, "sites": [["Ag", "4e", 0.1725, 0.2432, 0.2018], ["Re", "4e", 0.3307, 0.5468, 0.8027], ["C", "4e", 0.0247, 0.7037, 0.028], ["C", "4e", 0.0287, 0.7019, 0.1245], ["C", "4e", 0.3225, 0.1908, 0.9218], ["C", "4e", 0.3264, 0.1896, 0.0179], ["C", "4e", 0.4743, 0.6314, 0.4012], ["O", "4e", 0.0654, 0.0199, 0.2233], ["O", "4e", 0.2455, 0.6489, 0.8702], ["O", "4e", 0.3023, 0.5864, 0.4295], ["O", "4e", 0.4753, 0.6273, 0.3175], ["O", "4e", 0.483, 0.5508, 0.1172], ["O", "4e", 0.4875, 0.6144, 0.7369], ["N", "4e", 0.1441, 0.2448, 0.8505], ["N", "4e", 0.152, 0.242, 0.0429], ["H", "4e", 0.1658, 0.6609, 0.0082], ["H", "4e", 0.1732, 0.6575, 0.1817], ["H", "4e", 0.1675, 0.5553, 0.3702], ["H", "4e", 0.4619, 0.1479, 0.901]], "relaxed_in": "r²SCAN+rVV10", "starting_structure": "a measured one from the Crystallography Open Database"}, "ground_state": {"method": "r²SCAN+rVV10", "program": "dft", "energy_above_hull_meV_per_atom": 213, "magnetic_order": "none"}, "notes_on_the_results": {"notes": ["Holes, whose edge lies at the zone-boundary point k = (0.5, 0, 0): 1.29 mₑ at 7° from c, 6.38 at 7° from the normal to the bc plane and 100 along b, with a harmonic mean of 3.19. Within the layers the mass runs from 1.29 mₑ at 7° from c to 6.38 at 7° from the normal to the bc plane, with a harmonic mean of 2.15. Their density-of-states mass, with all bands and valleys, is 6.31 mₑ. At the edge's own wavevector, the next band lies 0.01 eV lower. Among the states within 0.1 eV of the edge, that vertical distance falls to zero.", "The gap of these bands, 1.59 eV, is well under HSE06's with spin–orbit coupling, 2.79, so their edges may be other states than the real ones, or have other shapes."], "on_the_method": {"known_error": "We have no test on bands as narrow as its electrons' and holes', whose masses depend strongly on the functional, and whose real carriers often hop as small polarons."}}, "run_times": {"this_property": ["r²SCAN+rVV10 single point with band energies, 6 runs (76 atoms, 12 k-points): from 32 s (bands at 26 k-points) to 5.3 min (bands at 320 k-points) on 16 vCPUs, summing to 15 min.", "BoltzTraP2, band interpolation and Boltzmann transport (76 atoms, 8 bands, 456 irreducible k-points): 9 s on 4 vCPUs (AMD EPYC).", "Together these used 3.9 vCPU-hours."]}}